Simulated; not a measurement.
{"formula": "YPdAu2", "space_group": "Pmmn", "property": "surface energy and work function", "of": {"face": "(1 0 0)", "termination": "YPdAu2, with YPdAu2 at 2.50 Å beneath it as cut"}, "method": {"name": "r²SCAN on a slab", "program": "dft", "known_error": "In our r²SCAN tests, work functions were 0.2 eV too low on average and up to 0.7 (37 faces of 16 crystals), and five elements' mean surface energies within 21% of measurement; compounds' are untested."}, "notes": ["The surface stress is rough: in our test on one face of a metal, it went from 0.8 to 1.9 N/m with the mesh and the thickness.", "The cut breaks 13.3 Pd–Au (3.01 Å), 13.3 Y–Au (3.04 Å), 6.7 Au–Au (3.04 Å) and 6.7 Y–Pd (3.05 Å) bonds per nm², for the two new faces together.", "The slab is bare and stoichiometric. A learned potential (PET-OMat) chose its cut and starting positions, from which r²SCAN relaxed it. A reconstruction may have been missed, and no other thickness was tried.", "The values leave out spin–orbit coupling."], "structure": {"origin_choice": 2, "cell": {"a": 5.005, "b": 5.655, "c": 5.317}, "sites": [["Y", "2a", 0.25, 0.25, 0.1502], ["Pd", "2b", 0.25, 0.75, 0.1769], ["Au", "4e", 0.25, 0.5023, 0.662]], "relaxed_in": "r²SCAN", "starting_structure": "a calculated one, made by putting other elements into a structure from the Materials Project or the Crystallography Open Database and relaxing it with the learned potential PET-OMat", "slab": {"atoms": 24, "thickness_A": 15.0, "surface_cell": {"a": 5.32, "b": 5.66, "gamma": 90.0}}}, "values": {"surface_energy_J_per_m2": 1.11, "work_function_eV": 3.99, "tensile_surface_stress_averaged_over_directions_N_per_m": 1.6, "outer_atoms_move_out_from_slab_middle_A": {"Y": -0.04, "Pd": -0.14, "Au": 0.02}}, "ground_state": {"method": "r²SCAN", "program": "dft", "energy_above_hull_meV_per_atom": 3, "magnetic_order": "none"}, "run_times": {"this_property": ["The learned potential PET-OMat, first guess at the structure, which DFT may not use (8 atoms): 7 s on 4 vCPUs (Intel Xeon).", "The learned potential PET-OMat, screening and relaxations of candidate slabs, 3 runs (at most 112 atoms): from 34 s (1 face) to 76 s (13 faces) on 16 vCPUs, summing to 2.6 min.", "r²SCAN relaxation in a fixed cell (24 atoms, 56 k-points, cell with vacuum, 4 steps): 85 s on 4 vCPUs (Intel Xeon 6975P-C).", "r²SCAN relaxation in a fixed cell, 3 runs (cell with vacuum): from 47 s (24 atoms, 49 k-points, 4 steps) to 1.9 min (24 atoms, 56 k-points, 5 steps) on 16 vCPUs (Intel Xeon), summing to 3.9 min.", "r²SCAN single point, 3 runs: from 41 s (8 atoms, 1,430 k-points) to 1.8 min (24 atoms, 110 k-points, cell with vacuum) on 4 vCPUs, summing to 3.4 min.", "r²SCAN single point, 5 runs: from 16 s (8 atoms, 1,452 k-points) to 78 s (24 atoms, 121 k-points, cell with vacuum) on 16 vCPUs (Intel Xeon), summing to 4.6 min.", "Together these used 3.3 vCPU-hours.", "These runs were for 4 cuts of its faces together."]}}